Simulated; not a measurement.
{"formula": "Na2LiBi", "space_group": "P6_3/mmc", "property": "orbital make-up of the electronic states", "method": {"name": "r²SCAN+rVV10, with Löwdin's projections of the states", "program": "our DFT code", "known_error": "In our tests on 61 crystals, our DFT code and VASP agreed within 0.05 eV on a centre and 1 point on a share nine times in ten, but another choice of orbitals often changes a share by 10 to 60% of itself, and typically moves a centre by 0.1 eV, or by 0.3 for an early metal's d and 0.7 for a metal's p."}, "notes": ["Our DFT code projects the states on free atoms' orbitals, made orthogonal by Löwdin's method, and our own script averages over energy, so counts and shares are approximate.", "A shell's centre is the mean energy of the middle 80% of its filled states, over all its element's atoms, and its marks are the means around their 10% and 90% points. Its count includes its share of the bonds, so a formally empty shell has one too.", "Energies are from the valence-band top, and states are counted down to −17 eV. A shell may have gaps between its marks, so its centre is a mean and needn't be a level. Weight in a distant band can pull a mark far out, and the centre too.", "The shares of the highest filled and the lowest empty state are means over any states that are degenerate with them. Those within 0.3 eV can differ, since a flatter band nearby can outweigh that state.", "These states are calculated without spin–orbit coupling, which would split Bi 6p, and could mix or swap the make-up of the band edges.", "The remaining notes are on the crystal's structure and ground state.", "Without spin–orbit coupling, the gap in r²SCAN+rVV10 of a compound of Pb, Bi or Po can be far wider than the real one, as it is in PbTe and Bi₂Te₃.", "With spin–orbit coupling a gap in r²SCAN+rVV10 is usually too narrow, so it needn't be nearer the real one than the gap without."], "caution": "Some of these results are doubtful; see the notes after them.", "values": {"filled_shells": {"Bi 6s": {"electrons_per_atom": 1.8, "centre_eV": -9.81, "lower_mark_eV": -9.9, "upper_mark_eV": -9.2}, "Bi 6p": {"electrons_per_atom": 4.8, "centre_eV": -1.22, "lower_mark_eV": -2.3, "upper_mark_eV": -0.5}}, "shares_within_0.3_eV_of_the_valence_band_top_percent": {"Bi 6p": 95, "the rest": 4}, "shares_within_0.3_eV_of_the_conduction_band_bottom_percent": {"Bi 6s": 26, "Bi 6p": 12, "the rest": 61}, "shares_of_the_highest_filled_state_percent": {"Bi 6p": 97, "the rest": 3}, "shares_of_the_lowest_empty_state_percent": {"Bi 6s": 31, "the rest": 69}}, "structure": {"cell": {"a": 5.052, "c": 9.711}, "sites": [["Na", "4f", "1/3", "2/3", 0.586], ["Li", "2b", 0, 0, 0.25], ["Bi", "2c", "1/3", "2/3", 0.25]], "relaxed_in": "r²SCAN+rVV10", "starting_structure": "a calculated one, made by putting other elements into a structure from the Materials Project or the Crystallography Open Database and relaxing it with the learned potential PET-OMat"}, "ground_state": {"method": "r²SCAN+rVV10", "program": "our DFT code", "energy_above_hull_meV_per_atom": 1, "magnetic_order": "none"}, "notes_on_the_results": {"notes": ["At the conduction-band bottom the band is so light that few k-points lie near it, so the shares within 0.3 eV of it may be off by 10 points.", "The rest of the states lies in shells that aren't named, such as most elements' outer s, or in no orbital, as between the atoms. At the conduction-band bottom it is so large that the named shells are a poor description. Most metals' empty p shells aren't projected on, so their neighbours' counts and shares take in part of that weight."]}, "run_times": {"this_property": ["Our DFT code, r²SCAN+rVV10 single point with density of states (8 atoms, 147 k-points, 1,014-point k-mesh for the density of states): 9 s on 16 vCPUs (Intel Xeon)."]}}